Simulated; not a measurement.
{"material": "amorphous B₆₅Al₁₉Si₁₀Mg₆ oxide", "nominal_atomic_percent": {"Al": 7.54, "B": 25.79, "Mg": 2.38, "O": 60.32, "Si": 3.97}, "how_its_cells_were_made": "The learned potential PET-MAD-S 1.6 cooled 6 melts of about 99 atoms (starting temperature 3100 to 3600 K) at 84 to 100 K/ps, with its pressure corrected to DFT's, to 45% of their starting temperature, and then to 300 K in a few ps. VASP, in r²SCAN+rVV10 without spin, then relaxed each glass's atoms and volume at 0 K. Springs kept the hot anions from pairing. So fast a quench leaves more disorder than a real glass has, and the composition may really crystallise or unmix.", "cell": "Number 3 of 6. One cell's values scatter about the glass's.", "atoms_in_the_cell": {"Al": 8, "B": 26, "Mg": 2, "O": 61, "Si": 4}, "structure": {"method": "A learned potential's quench, last relaxed in r²SCAN+rVV10 by our DFT code.", "cubic_cell_side_angstrom": 10.931, "positions_angstrom": {"Al": [[10.41, 0.79, 4.05], [6.21, 3.81, 3.64], [5.96, 7.37, 1.29], [0.22, 7.54, 6.22], [10.77, 4.81, 4.89], [0.44, 5.41, 8.83], [0.64, 7.91, 10.71], [0.34, 4.83, 1.86]], "B": [[5.71, 3.82, 8.94], [2.23, 5.42, 0.04], [5.39, 2.04, 1.8], [2.44, 9.56, 6.05], [0.44, 0.56, 1.75], [7.08, 4.86, 1.34], [4.17, 8.94, 10.82], [1.05, 9.14, 2.38], [8.16, 6.02, 5.12], [7.83, 2.48, 8.89], [7.68, 7.89, 3.65], [5.6, 8.9, 3.8], [8.13, 9.33, 8.49], [5.83, 5.83, 5.61], [9.32, 9.18, 4.97], [7.81, 0.47, 7.19], [7.87, 1.93, 5.02], [4.59, 2.31, 10.48], [0.7, 7.09, 3.49], [1.77, 8.98, 8.18], [3.77, 5.55, 7.02], [4.58, 10.88, 2.52], [4.76, 8.74, 6.05], [4.02, 5.6, 9.27], [1.72, 1.16, 5.8], [4.29, 8.97, 8.39]], "Mg": [[8.85, 6.25, 7.6], [9.28, 3.0, 2.53]], "O": [[0.64, 4.01, 6.12], [1.13, 8.39, 3.54], [3.43, 1.66, 10.74], [7.13, 6.16, 6.05], [6.05, 5.69, 1.61], [3.34, 10.02, 10.76], [8.31, 9.01, 4.0], [7.69, 4.9, 0.11], [6.96, 2.89, 4.91], [9.86, 7.76, 10.82], [7.83, 1.27, 8.29], [5.06, 2.85, 2.79], [9.2, 5.3, 5.59], [1.89, 4.68, 1.09], [1.0, 8.7, 9.19], [8.73, 2.72, 9.89], [7.74, 0.89, 5.93], [10.71, 4.09, 3.34], [6.44, 8.13, 2.95], [3.29, 0.24, 2.15], [3.21, 4.41, 6.57], [1.3, 8.71, 1.15], [1.22, 6.21, 10.3], [0.63, 6.49, 4.78], [3.53, 5.48, 10.52], [7.89, 10.02, 7.37], [5.61, 0.67, 2.04], [5.29, 5.12, 8.97], [0.31, 6.5, 2.37], [3.3, 6.13, 8.22], [5.64, 5.23, 4.45], [7.28, 7.87, 0.33], [0.59, 10.42, 2.64], [5.56, 2.48, 0.49], [7.51, 3.98, 2.34], [4.78, 9.85, 3.4], [2.34, 10.83, 5.77], [8.97, 1.88, 4.19], [6.97, 3.52, 8.53], [4.79, 2.83, 9.24], [4.81, 6.21, 6.44], [2.16, 1.99, 6.82], [1.35, 8.85, 6.78], [10.03, 10.29, 4.96], [1.21, 0.68, 0.64], [1.44, 4.02, 8.55], [0.84, 1.48, 4.87], [4.52, 8.27, 1.0], [5.73, 8.54, 5.1], [8.22, 7.89, 8.62], [5.16, 8.91, 7.34], [9.64, 5.1, 9.24], [8.1, 6.62, 3.88], [9.57, 8.14, 5.83], [3.04, 9.49, 8.16], [4.7, 8.52, 9.6], [3.45, 8.74, 5.64], [10.91, 6.51, 7.56], [10.05, 4.08, 0.81], [10.45, 1.4, 2.25], [8.36, 9.82, 9.76]], "Si": [[9.05, 4.22, 10.48], [1.85, 3.57, 7.05], [2.81, 0.4, 0.59], [8.46, 8.25, 10.31]]}}, "density": {"method": "The volume that VASP's r²SCAN+rVV10 gave after the learned potential's quench.", "known_error": "It was 4% from the measured density (root mean square) in 45 oxide glasses and dense films.", "g_per_cm3": 2.08}, "thermal_conductivity": {"method": "Calculated by the harmonic theory of Allen and Feldman, in r²SCAN+rVV10 without spin, by our plane-wave PAW DFT code. That relaxed the cell's atoms again at its volume, to 0.003 eV/Å, and found its force constants by perturbation theory, at 500 eV and Γ. They were interpolated to 4×4×4 wavevectors, with the long-ranged forces of the Born charges. A mode's diffusivity sums its couplings to the others by the heat flux, and we gave that sum's delta function a Gaussian's standard deviation of 1.8 meV, which is four spacings of the lower half of the modes. The modes have Bose–Einstein statistics, and the structure is frozen at every temperature. Anharmonicity, the long free paths of sound waves, any electrons' heat and a film's interfaces are left out.", "known_error": "It usually reads low, and it failed its check on films. For about 55 bulk oxide glasses at room temperature, it gave a median 0.8 of the measured value, and 0.65 to 1.1 for eight in ten. About a quarter of those were measured as diffusivities, which we multiplied by our own heat capacities. For 19 oxide and nitride films the median was 0.8 too, but that range was 0.5 to 1.6, and it predicted the changes between one laboratory's films no better than assuming none. In–Zn and In–Ga–Zn oxides read 0.45 to 0.75, and no oxide of Hf or Zr could be checked. Other temperatures are nearly unchecked, and the cold values can be much lower still, as Si₃N₄'s was at 100 K.", "at_300_k_w_per_m_k": 0.667, "along_x_y_and_z_at_300_k_w_per_m_k": [0.607, 0.6, 0.795], "by_temperature_w_per_m_k": {"100 K": 0.328, "150 K": 0.449, "200 K": 0.54, "250 K": 0.611, "300 K": 0.667, "400 K": 0.751, "500 K": 0.81, "600 K": 0.852}}, "dielectric_response": {"method": "Perturbation theory in r²SCAN+rVV10 by our DFT code, on a shifted 2×2×2 mesh, with the ions' part from the harmonic modes at Γ. One soft mode can dominate that part in a cell.", "known_error": "These weren't themselves checked against measurements. In 356 oxide cells both constants were a median 2% above those of a method in VASP, whose static constant erred by about 25% against measured oxides. That one was 1.6 to 1.8 times too high for five of nine films with much La or Zr, and only 0.4 to 0.6 of the four highest measured constants, those of Nb₂O₅, SrTa₂O₆, LaLuO₃ and a bismuth borate.", "electronic_dielectric_constant": 2.22, "static_dielectric_constant": 4.23, "mean_born_charges_e": {"Al": 2.72, "B": 2.19, "Mg": 2.09, "O": -1.56, "Si": 3.12}}, "run_times": ["r²SCAN+rVV10 relaxation, perturbation theory with a field and Allen–Feldman sums in our DFT code (101 atoms): 377 s on 16 vCPUs (AMD EPYC)."]}